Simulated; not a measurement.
{"series": "Wet etching by H₃PO₄, with 3 further water molecules: M(OH)₂(H₂O)–PH₂", "what_changes": "the element M", "about": "These values are gathered from the members' own records, and the series may have further members that aren't given here. A pair of members is compared in the methods that have both. The methods disagree on it if two put it in opposite orders, each by more than any stated margin, and it's otherwise too close to tell if one is within that margin. Signs are counted likewise. A percentage is null where the mean size is within the margin. Agreement between methods doesn't show that they're right.", "quantities": [{"quantity": "the free-energy barrier at 25 °C, in kJ/mol, as the largest rise from the separate reactants, their complex or an intermediate", "methods_and_checks": ["Each cluster is a free molecule, whose name gives the bond that breaks after a dash, or as atoms 1 and 2 of its SMILES, and one step's rate isn't a film's etch rate. The functionals' values are def2-TZVPD single points by PySCF 2.15.1, in SMD water unless another continuum is named, on B3LYP-D4's structures, which a learned potential proposed, and with B3LYP-D4's vibrations. Any CCSD(T) is Psi4 1.11's DLPNO, with MP2's correction to the basis limit and ωB97M-V's solvation. The separate reactants are the cluster alone, and the etchant with its waters, each at 1 mol/L but for water, which is pure. Every method's barrier is along the path whose top is the lowest found by ωB97M-V, though it may start from a minimum beside that path, and every method's highest free energy is on that same path, which needn't be the lowest by the other methods. These calculations missed their check against measurements. ωB97M-V's barriers are 13 kJ/mol (17%) off on average for molecules in water, and order 49 of 53 clearly different pairs rightly, but its differences are about as far off as the measured ones are large. Against films' etch rates it's 27 kJ/mol (30%) off for Si, Ge and their compounds, and 44 (54%) too low for metals' oxides. It orders only 24 of 35 clear pairs of films rightly, and wrongly makes nitride faster than silica in dilute HF, and Ge slower than Si in H₂O₂.", "A metal starts with at most four neighbours here, fewer than it has in many solids, and so may react far more easily than its film. Its levels include its uptake of water, which is taken to be fast, so they aren't like for like with a nonmetal's. It can take up only the case's own few waters, which it shares with any second metal, so it may still have too few."], "members": [{"member": "Al(OH)₂(H₂O)–PH₂", "note": "Binding first. Its record lists a doubt.", "ωB97M-V": 32.1, "PBE0-D3(BJ)": 27.9, "r²SCAN-D4": 20.4, "LC-ωPBE-D3(BJ)": 21.9, "ωB97M-V in C-PCM": 34.5}, {"member": "Ga(OH)₂(H₂O)–PH₂", "note": "Binding first.", "ωB97M-V": 68.9, "PBE0-D3(BJ)": 62.3, "r²SCAN-D4": 52.9, "LC-ωPBE-D3(BJ)": 56.6, "ωB97M-V in C-PCM": 72.7}], "agreement": {"margin": 4.0, "all methods": {"on_each_member's_sign": {"agree": 2, "disagree": 0}, "on_each_pair's_order": {"agree": 1, "disagree": 0}}, "PBE0-D3(BJ) against ωB97M-V": {"on_each_member's_sign": {"agree": 2, "disagree": 0}, "on_each_pair's_order": {"agree": 1, "disagree": 0}, "mean_difference": -5.4, "mean_absolute_difference_as_percent_of_the_mean_size": 10.7, "mean_absolute_difference_in_changes_between_members_as_percent_of_their_mean_size": 6.5}, "r²SCAN-D4 against ωB97M-V": {"on_each_member's_sign": {"agree": 2, "disagree": 0}, "on_each_pair's_order": {"agree": 1, "disagree": 0}, "mean_difference": -13.9, "mean_absolute_difference_as_percent_of_the_mean_size": 27.4, "mean_absolute_difference_in_changes_between_members_as_percent_of_their_mean_size": 11.7}, "LC-ωPBE-D3(BJ) against ωB97M-V": {"on_each_member's_sign": {"agree": 2, "disagree": 0}, "on_each_pair's_order": {"agree": 1, "disagree": 0}, "mean_difference": -11.3, "mean_absolute_difference_as_percent_of_the_mean_size": 22.3, "mean_absolute_difference_in_changes_between_members_as_percent_of_their_mean_size": 5.7}, "ωB97M-V in C-PCM against ωB97M-V": {"on_each_member's_sign": {"agree": 2, "disagree": 0}, "on_each_pair's_order": {"agree": 1, "disagree": 0}, "mean_difference": 3.1, "mean_absolute_difference_as_percent_of_the_mean_size": 6.1, "mean_absolute_difference_in_changes_between_members_as_percent_of_their_mean_size": 3.8}}}, {"quantity": "the path's highest free energy above the separate reactants at 25 °C, in kJ/mol", "methods_and_checks": ["Each cluster is a free molecule, whose name gives the bond that breaks after a dash, or as atoms 1 and 2 of its SMILES, and one step's rate isn't a film's etch rate. The functionals' values are def2-TZVPD single points by PySCF 2.15.1, in SMD water unless another continuum is named, on B3LYP-D4's structures, which a learned potential proposed, and with B3LYP-D4's vibrations. Any CCSD(T) is Psi4 1.11's DLPNO, with MP2's correction to the basis limit and ωB97M-V's solvation. The separate reactants are the cluster alone, and the etchant with its waters, each at 1 mol/L but for water, which is pure. Every method's barrier is along the path whose top is the lowest found by ωB97M-V, though it may start from a minimum beside that path, and every method's highest free energy is on that same path, which needn't be the lowest by the other methods. These calculations missed their check against measurements. ωB97M-V's barriers are 13 kJ/mol (17%) off on average for molecules in water, and order 49 of 53 clearly different pairs rightly, but its differences are about as far off as the measured ones are large. Against films' etch rates it's 27 kJ/mol (30%) off for Si, Ge and their compounds, and 44 (54%) too low for metals' oxides. It orders only 24 of 35 clear pairs of films rightly, and wrongly makes nitride faster than silica in dilute HF, and Ge slower than Si in H₂O₂.", "A metal starts with at most four neighbours here, fewer than it has in many solids, and so may react far more easily than its film. Its levels include its uptake of water, which is taken to be fast, so they aren't like for like with a nonmetal's. It can take up only the case's own few waters, which it shares with any second metal, so it may still have too few."], "members": [{"member": "Al(OH)₂(H₂O)–PH₂", "ωB97M-V": 3.7, "PBE0-D3(BJ)": -3.6, "r²SCAN-D4": -9.0, "LC-ωPBE-D3(BJ)": -0.2, "ωB97M-V in C-PCM": 3.2}, {"member": "Ga(OH)₂(H₂O)–PH₂", "ωB97M-V": 29.9, "PBE0-D3(BJ)": 13.9, "r²SCAN-D4": 3.5, "LC-ωPBE-D3(BJ)": 16.5, "ωB97M-V in C-PCM": 23.0}], "agreement": {"margin": 4.0, "all methods": {"on_each_member's_sign": {"agree": 0, "disagree": 0, "too_close_to_tell": 2}, "on_each_pair's_order": {"agree": 1, "disagree": 0}}, "PBE0-D3(BJ) against ωB97M-V": {"on_each_member's_sign": {"agree": 1, "disagree": 0, "too_close_to_tell": 1}, "on_each_pair's_order": {"agree": 1, "disagree": 0}, "mean_difference": -11.6, "mean_absolute_difference_as_percent_of_the_mean_size": 69.3, "mean_absolute_difference_in_changes_between_members_as_percent_of_their_mean_size": 33.2}, "r²SCAN-D4 against ωB97M-V": {"on_each_member's_sign": {"agree": 0, "disagree": 0, "too_close_to_tell": 2}, "on_each_pair's_order": {"agree": 1, "disagree": 0}, "mean_difference": -19.5, "mean_absolute_difference_as_percent_of_the_mean_size": 116.4, "mean_absolute_difference_in_changes_between_members_as_percent_of_their_mean_size": 52.3}, "LC-ωPBE-D3(BJ) against ωB97M-V": {"on_each_member's_sign": {"agree": 1, "disagree": 0, "too_close_to_tell": 1}, "on_each_pair's_order": {"agree": 1, "disagree": 0}, "mean_difference": -8.65, "mean_absolute_difference_as_percent_of_the_mean_size": 51.5, "mean_absolute_difference_in_changes_between_members_as_percent_of_their_mean_size": 36.3}, "ωB97M-V in C-PCM against ωB97M-V": {"on_each_member's_sign": {"agree": 1, "disagree": 0, "too_close_to_tell": 1}, "on_each_pair's_order": {"agree": 1, "disagree": 0}, "mean_difference": -3.7, "mean_absolute_difference_as_percent_of_the_mean_size": 22.0, "mean_absolute_difference_in_changes_between_members_as_percent_of_their_mean_size": 24.4}}}, {"quantity": "the free energy of the whole reaction with the neutral reagent, between separate molecules with no explicit water at 25 °C, in kJ/mol", "methods_and_checks": ["Each cluster is a free molecule, whose name gives the bond that breaks after a dash, or as atoms 1 and 2 of its SMILES, and one step's rate isn't a film's etch rate. The functionals' values are def2-TZVPD single points by PySCF 2.15.1, in SMD water unless another continuum is named, on B3LYP-D4's structures, which a learned potential proposed, and with B3LYP-D4's vibrations. Any CCSD(T) is Psi4 1.11's DLPNO, with MP2's correction to the basis limit and ωB97M-V's solvation. The separate reactants are the cluster alone, and the etchant with its waters, each at 1 mol/L but for water, which is pure.", "Against eight measured equilibria, ωB97M-V's net reactions are 28 kJ/mol (109%) too favourable for the four in which HF replaces a borate's OH, and 6 (47%) off on average for the rest."], "members": [{"member": "Al(OH)₂(H₂O)–PH₂", "ωB97M-V": -132.4, "PBE0-D3(BJ)": -121.5, "r²SCAN-D4": -131.7, "LC-ωPBE-D3(BJ)": -126.5, "CCSD(T)": -132.4, "ωB97M-V in C-PCM": -140.7}, {"member": "Ga(OH)₂(H₂O)–PH₂", "ωB97M-V": -54.9, "PBE0-D3(BJ)": -47.9, "r²SCAN-D4": -54.7, "LC-ωPBE-D3(BJ)": -55.5, "CCSD(T)": -52.4, "ωB97M-V in C-PCM": -61.3}], "agreement": {"margin": 4.0, "all methods": {"on_each_member's_sign": {"agree": 2, "disagree": 0}, "on_each_pair's_order": {"agree": 1, "disagree": 0}}, "PBE0-D3(BJ) against ωB97M-V": {"on_each_member's_sign": {"agree": 2, "disagree": 0}, "on_each_pair's_order": {"agree": 1, "disagree": 0}, "mean_difference": 8.95, "mean_absolute_difference_as_percent_of_the_mean_size": 9.6, "mean_absolute_difference_in_changes_between_members_as_percent_of_their_mean_size": 5.0}, "r²SCAN-D4 against ωB97M-V": {"on_each_member's_sign": {"agree": 2, "disagree": 0}, "on_each_pair's_order": {"agree": 1, "disagree": 0}, "mean_difference": 0.45, "mean_absolute_difference_as_percent_of_the_mean_size": 0.5, "mean_absolute_difference_in_changes_between_members_as_percent_of_their_mean_size": 0.6}, "LC-ωPBE-D3(BJ) against ωB97M-V": {"on_each_member's_sign": {"agree": 2, "disagree": 0}, "on_each_pair's_order": {"agree": 1, "disagree": 0}, "mean_difference": 2.65, "mean_absolute_difference_as_percent_of_the_mean_size": 3.5, "mean_absolute_difference_in_changes_between_members_as_percent_of_their_mean_size": 8.4}, "CCSD(T) against ωB97M-V": {"on_each_member's_sign": {"agree": 2, "disagree": 0}, "on_each_pair's_order": {"agree": 1, "disagree": 0}, "mean_difference": 1.25, "mean_absolute_difference_as_percent_of_the_mean_size": 1.3, "mean_absolute_difference_in_changes_between_members_as_percent_of_their_mean_size": 3.2}, "ωB97M-V in C-PCM against ωB97M-V": {"on_each_member's_sign": {"agree": 2, "disagree": 0}, "on_each_pair's_order": {"agree": 1, "disagree": 0}, "mean_difference": -7.35, "mean_absolute_difference_as_percent_of_the_mean_size": 7.8, "mean_absolute_difference_in_changes_between_members_as_percent_of_their_mean_size": 2.5}}}]}